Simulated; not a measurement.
{"formula": "Ba2Cu4SnGe3", "space_group": "P-4m2", "property": "orbital make-up of the electronic states", "method": {"name": "r²SCAN, with Löwdin's projections of the states", "program": "our DFT code", "known_error": "In our tests on 61 crystals, our DFT code and VASP agreed within 0.05 eV on a centre and 1 point on a share nine times in ten, but another choice of orbitals often changes a share by 10 to 60% of itself, and typically moves a centre by 0.1 eV, or by 0.3 for an early metal's d and 0.7 for a metal's p."}, "notes": ["Our DFT code projects the states on free atoms' orbitals, made orthogonal by Löwdin's method, and our own script averages over energy, so counts and shares are approximate.", "A shell's centre is the mean energy of the middle 80% of its filled states, over all its element's atoms, and its marks are the means around their 10% and 90% points. Its count includes its share of the bonds, so a formally empty shell has one too.", "Energies are from the Fermi level, and states are counted down to −12 eV, or −17 for Ba 5p, Sn 5s, Sn 5p, Ge 4s and Ge 4p. A shell may have gaps between its marks, so its centre is a mean and needn't be a level. Weight in a distant band can pull a mark far out, and the centre too.", "Densities of states are of both spins, and are converged to about 5%, except beside narrow peaks and in dips. Those at the Fermi level are averaged over about 0.1 eV, so beside a steep edge they take in its tail.", "The rest of the states lies in shells that aren't named, such as most elements' outer s, or in no orbital, as between the atoms. Most metals' empty p shells aren't projected on, so their neighbours' counts and shares take in part of that weight.", "The empty d shell of Ba is projected on for the shares, and not for the counts.", "The d shell of Ba is wide enough to take in part of the neighbours' states, so its weight at the Fermi level can be too high.", "These states are calculated without spin–orbit coupling, which would split Ba 5p and Sn 5p."], "structure": {"cell": {"a": 4.42, "c": 10.632}, "sites": [["Ba", "2g", 0, 0.5, 0.2384], ["Cu", "1a", 0, 0, 0], ["Cu", "1b", 0.5, 0.5, 0], ["Cu", "2g", 0, 0.5, 0.6375], ["Sn", "1c", 0.5, 0.5, 0.5], ["Ge", "1d", 0, 0, 0.5], ["Ge", "2g", 0, 0.5, 0.8847]], "relaxed_in": "r²SCAN", "starting_structure": "a calculated one from the Alexandria database"}, "values": {"filled_shells": {"Ba 5p": {"electrons_per_atom": 6.0, "centre_eV": -13.13, "lower_mark_eV": -13.4, "upper_mark_eV": -11.6}, "Cu 3d": {"electrons_per_atom": 9.7, "centre_eV": -3.06, "lower_mark_eV": -3.7, "upper_mark_eV": -2.2}, "Sn 5s": {"electrons_per_atom": 1.6, "centre_eV": -7.17, "lower_mark_eV": -10.0, "upper_mark_eV": -2.1}, "Sn 5p": {"electrons_per_atom": 3.1, "centre_eV": -2.81, "lower_mark_eV": -7.7, "upper_mark_eV": -0.5}, "Ge 4s": {"electrons_per_atom": 1.7, "centre_eV": -8.22, "lower_mark_eV": -9.9, "upper_mark_eV": -3.1}, "Ge 4p": {"electrons_per_atom": 3.5, "centre_eV": -2.42, "lower_mark_eV": -5.5, "upper_mark_eV": -0.4}}, "states_at_the_fermi_level_per_eV_per_atom": 0.45, "mean_states_per_eV_per_atom_in_ranges_from_the_fermi_level": {"−1.5 to 0 eV": 0.54, "−0.3 to 0 eV": 0.49, "0 to 0.3 eV": 0.45, "0 to 1.5 eV": 0.3}, "shares_at_the_fermi_level_percent": {"Ge 4p": 42, "Ba 5d": 21, "Cu 3d": 14, "Sn 5p": 10, "Ge 4s": 3, "Sn 5s": 1, "the rest": 8}, "states_at_the_fermi_level_per_eV_per_atom_of_its_element": {"Ba 5d": 0.48, "Cu 3d": 0.16, "Sn 5s": 0.067, "Sn 5p": 0.43, "Ge 4s": 0.044, "Ge 4p": 0.62}}, "ground_state": {"method": "r²SCAN", "program": "our DFT code", "energy_above_hull_meV_per_atom": 83, "magnetic_order": "none"}, "notes_on_the_results": {"notes": ["Within 1.5 eV of the Fermi level the density of states, per eV and atom and averaged over about 0.1 eV, is highest (0.63) at −0.50 eV. Within 1.5 eV of the Fermi level it is lowest (0.15) at the upper end of that range."]}, "run_times": {"this_property": ["Our DFT code, r²SCAN single point with density of states, 2 runs (10 atoms, 256 k-points, 1,575-point k-mesh for the density of states): 47 to 52 s each on 16 vCPUs (AMD EPYC).", "Of these, the runs added for the analysis of the shells (methods run: r²SCAN) used 13 vCPU-minutes.", "Of these, the runs added for the analysis of the Fermi level (methods run: r²SCAN) used 14 vCPU-minutes.", "A calculation may also rest on runs that weren't added for it."]}}